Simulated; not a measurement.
{"formula": "K2UO2I4", "space_group": "C2/m", "property": "spin–orbit splittings at the band edges", "method": {"name": "r²SCAN with spin–orbit coupling", "program": "dft", "known_error": "In our tests on 11 semiconductors with no atom heavier than tellurium, r²SCAN's split-off energies were typically 5% under the measured ones (in Carrier and Wei, arXiv:cond-mat/0403409), while its gaps are usually too narrow, and its spin splittings have had only one test against measurement (Sakano et al., arXiv:1205.3005)."}, "notes": ["The bands, and so the gap, were made self-consistent with spin–orbit coupling, with no atom moved.", "The crystal has an inversion, which with time reversal keeps every level twofold, so no band's spins are split.", "Coordinates of k are in the reciprocal axes of the conventional cell.", "The remaining notes are on the crystal's structure and ground state.", "Where empty 5f levels set the gap, that in r²SCAN+rVV10 can be far narrower than a hybrid functional's, and we haven't tested it against measurement.", "With spin–orbit coupling a gap in r²SCAN+rVV10 is usually too narrow, so it needn't be nearer the real one than the gap without."], "values": {"r²SCAN_gap_without_the_coupling_eV": 1.57, "r²SCAN_gap_with_the_coupling_eV": 1.26, "valence_top_at": "zone-boundary point k = (1, 0, 0)", "conduction_bottom_at": "zone-boundary point k = (0.5, 0.5, 0)", "valence_spin_splitting_meV": 0, "valence_spin_splitting_coefficient_α_eV_Å": 0, "conduction_spin_splitting_meV": 0, "conduction_spin_splitting_coefficient_α_eV_Å": 0}, "structure": {"cell": {"a": 12.244, "b": 8.41, "c": 6.029, "beta": 91.16}, "sites": [["K", "4i", 0.3571, 0, 0.2414], ["U", "2a", 0, 0, 0], ["O", "4i", 0.1054, 0, 0.8051], ["I", "8j", 0.1237, 0.2609, 0.2555]], "relaxed_in": "r²SCAN+rVV10", "starting_structure": "a calculated one from the Alexandria database"}, "ground_state": {"method": "r²SCAN+rVV10", "program": "dft", "energy_above_hull_meV_per_atom": 83, "magnetic_order": "none"}, "notes_on_the_results": {"notes": ["Without the coupling, neither edge is a threefold level that lies clear of the other bands, so no split-off energy is given."]}, "run_times": {"this_property": ["r²SCAN single point, 2 runs (9 atoms): 21 s (30 k-points) and 44 s (120 k-points) on 4 vCPUs (Intel Xeon).", "r²SCAN single point with band energies (9 atoms, 30 k-points, bands at 79 k-points): 16 s on 16 vCPUs (Intel Xeon).", "r²SCAN single point with band energies, 2 runs (9 atoms, 30 k-points): 33 s (bands at 34 k-points) and 37 s (bands at 57 k-points) on 4 vCPUs (Intel Xeon).", "r²SCAN+SOC single point with band energies (9 atoms, 30 k-points, with a search for the band edges over many further k-points): 15 s on 16 vCPUs (Intel Xeon).", "Together these used 17 vCPU-minutes."]}}